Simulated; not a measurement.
{"formula": "Cu4Ga3", "space_group": "R-3", "property": "relaxed structure and formation energy", "method": {"name": "r²SCAN", "program": "dft", "known_error": "On alloys and other crystals with few anions or none in our tests, it missed measured formation enthalpies by 0.05 eV per atom and volumes by 1.5% on average. Its competing phases and elements may have used any of our builds. Put on one zero, their energies agreed within 0.13 meV per atom in nine of ten, but about one magnetic run in fifty ended in another state."}, "notes": ["A learned potential took the relaxation's first steps, and DFT finished it. No distortion of lower symmetry was looked for, except any that an order of spins or orbitals brings, so the crystal may be unstable against one.", "The hull is built from a list of measured and predicted phases of these elements, in the same method. Most of those were relaxed by a learned potential and then loosely by DFT, which in a few left the potential's cell as it was.", "In our tests the cohesive energies of 22 transition metals missed by 0.4 eV per atom on average, and a compound carries its elements' errors in proportion.", "The states at the Fermi level are averaged over about 0.1 eV.", "A label such as Cu1 counts that element's sites, in the structure's order.", "The formation energy is relative to fcc Cu and α-Ga.", "Our list of phases has no other structure of this formula, so none was compared."], "values": {"formation_energy_eV_per_atom": -0.016, "energy_above_hull_meV_per_atom": 104, "cohesive_energy_eV_per_atom": 3.46, "band_gap_eV": 0.0, "states_at_fermi_level_per_eV_per_atom": 0.26, "unenhanced_sommerfeld_coefficient_mJ_per_K2_per_mol_of_atoms": 0.62, "density_g_per_cm3": 8.44, "volume_Å3_per_atom": 13.02, "magnetic_order": "none", "dimensions_of_bonding": 3, "is_polar": false, "nearest_neighbours_Å": {"Cu–Ga": 2.48, "Cu–Cu": 2.58}, "neighbours": {"Cu1": "8 Cu (2 at 2.58 and 6 at 2.76 Å) and 6 Ga at 2.77 Å", "Cu2": "6 Ga at 2.55 Å and 8 Cu (2 at 2.58 and 6 at 2.99 Å)", "Cu3": "7 Ga at 2.48 to 2.65 Å and 5 Cu at 2.62 to 2.99 Å", "Ga": "9 Cu at 2.48 to 2.77 Å and 1 Ga at 2.78 Å"}, "lowest_mixture_of_other_formulas": [{"formula": "Cu10Ga7", "space_group": "C2/m", "share_of_atoms": 0.809, "formation_energy_eV_per_atom": -0.121, "structure_is_by_analogy": true}, {"formula": "CuGa", "space_group": "C2/m", "share_of_atoms": 0.191, "formation_energy_eV_per_atom": -0.116, "structure_is_from": "our own calculations"}], "energy_above_that_mixture_meV_per_atom": 104}, "structure": {"cell": {"a": 11.054, "c": 5.168}, "sites": [["Cu", "3a", 0, 0, 0], ["Cu", "3b", 0, 0, 0.5], ["Cu", "18f", 0.0528, 0.2534, 0.2013], ["Ga", "18f", 0.0494, 0.2299, 0.7066]], "relaxed_in": "r²SCAN", "before_relaxation": {"source": "a calculated one from the Alexandria database", "space_group": "R-3", "cell": {"a": 11.264, "c": 5.229}, "sites": [["Cu", "3a", 0, 0, 0], ["Cu", "3b", 0, 0, 0.5], ["Cu", "18f", 0.0525, 0.2555, 0.206], ["Ga", "18f", 0.0488, 0.2278, 0.7113]]}}, "notes_on_the_results": {"notes": ["No lower state came from starting with parallel spins.", "Its electrons could fill whole bands, but these overlap the next by at least 1.17 eV."]}, "run_times": {"relaxation_and_ground_state": ["The learned potential PET-MAD, first guess at the structure, which DFT may not use (14 atoms): 24 s on 4 vCPUs (AMD EPYC).", "r²SCAN single point, 2 runs (14 atoms): 12 s (175 k-points, light settings) and 21 s (56 k-points, spin-polarised) on 4 vCPUs (Intel Xeon).", "r²SCAN single point, 3 runs (14 atoms): from 4 s (175 k-points, spin-polarised, light settings) to 7 s (640 k-points) on 16 vCPUs (AMD EPYC), summing to 15 s.", "r²SCAN relaxation, 2 runs (14 atoms): 10 s (640 k-points, 4 steps) and 13 s (250 k-points, 5 steps) on 16 vCPUs.", "r²SCAN single point with band energies (14 atoms, 288 k-points, bands at 192 k-points): 22 s on 16 vCPUs (Intel Xeon).", "Together these used 20 vCPU-minutes."]}}